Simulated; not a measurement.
{"formula": "ZrSiO4", "space_group": "I4_1/amd", "property": "band gap", "method": {"name": "HSE06, without phonons or spin–orbit coupling, but for the values that name the coupling", "program": "dft"}, "notes": ["HSE06's band edges were sought on its k-mesh, at points where the ground state's bands lie at or near their edges, and where its own levels pointed to a narrower gap. So a place that symmetry doesn't fix is usually taken from those bands, and is only rough.", "Coordinates of k are in the reciprocal axes of the conventional cell."], "structure": {"origin_choice": 2, "cell": {"a": 6.624, "c": 5.988}, "sites": [["Zr", "4a", 0, 0.75, 0.125], ["Si", "4b", 0, 0.25, 0.375], ["O", "16h", 0, 0.066, 0.1959]], "relaxed_in": "r²SCAN", "starting_structure": "a measured one from the Crystallography Open Database"}, "values": {"band_gap_eV": 6.45, "gap_type": "indirect", "valence_top_at": "Γ", "conduction_bottom_at": "near k = (0.42, 0.39, 0.45)", "least_direct_gap_eV": 6.73, "least_direct_gap_at": "Γ", "band_gap_with_spin_orbit_eV": 6.45}, "measured": ["The measured band gap is about 7.1 eV, at 10 or 300 K, by synchrotron-excited luminescence spectroscopy, on natural single crystals, taken here to be of the form with space group I4_1/amd (Shchapova et al., Geology of Ore Deposits, 2010).", "A measured gap includes the effects of vibrations and of spin–orbit coupling, which usually narrow it, and an optical one is lower again by the exciton's binding. Where the gap is indirect, a value that isn't said to be direct or indirect may be the lowest direct gap.", "Measured: band gap 6.5 eV (body-centred tetragonal, approximate experimental value).", "Measured: band gap 6.5 eV (body-centred tetragonal, approximate)."], "ground_state": {"method": "r²SCAN", "program": "dft", "energy_above_hull_meV_per_atom": 0, "band_gap_eV": 5.24, "magnetic_order": "none"}, "notes_on_the_results": {"notes": ["Spin–orbit coupling doesn't change the gap in r²SCAN on this structure, and so is taken not to change HSE06's."], "on_the_method": {"known_error": "In our tests on 19 crystals other than halides to which it gave over 6 eV, HSE06 missed the measured gap, mostly an edge of absorption, by 0.65 eV on average, and was usually too narrow."}}, "run_times": {"this_property": ["HSE06 single point with band energies (12 atoms, 45 k-points, bands at 3 k-points): 92 s on 16 vCPUs (Intel Xeon).", "r²SCAN+SOC single point with band energies (12 atoms, 4×4×4 k-mesh, with a search for the band edges): 77 s on 16 vCPUs (Intel Xeon).", "Together these used 45 vCPU-minutes.", "Of these, the runs added for a study of the band edges with spin–orbit coupling used 21 vCPU-minutes."]}}